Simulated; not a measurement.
{"formula": "WO3", "space_group": "P2_1/c", "property": "surface energy and band edges", "of": {"face": "(1 0 2)", "termination": "O, with O at 0.43 Å and W at 0.71 Å beneath it as cut"}, "method": {"name": "r²SCAN on a slab, with HSE06 for the band edges that are marked so", "program": "dft", "known_error": "In our tests on ten faces, ionisation energies were on average 0.4 eV off in HSE06 and 0.8 in r²SCAN, and up to 1.1 and 1.7 too low (MgO), and seven faces' affinities 0.3 and 0.4 eV off on average, and up to 0.9 and 1.2; the surface energy is untested."}, "notes": ["The cut breaks 11.6 W–O (2.00 to 2.18 Å) bonds per nm², for the two new faces together.", "The slab is bare and stoichiometric. A learned potential (PET-OMat) chose its cut and starting positions, from which r²SCAN relaxed it, with its middle held. A reconstruction may have been missed.", "The values leave out spin–orbit coupling.", "The remaining notes are on the crystal's structure and ground state.", "The gap in r²SCAN is typically 20 to 30% too narrow, by our tests."], "caution": "Some of these results are doubtful; see the notes after them.", "structure": {"cell": {"a": 5.285, "b": 5.193, "c": 7.741, "beta": 91.37}, "sites": [["W", "4e", 0.2458, 0.2351, 0.2139], ["O", "4e", 0.0394, 0.5371, 0.2827], ["O", "4e", 0.2482, 0.1848, 0.4941], ["O", "4e", 0.4688, 0.5314, 0.7173]], "relaxed_in": "r²SCAN", "starting_structure": "a calculated one from the Materials Project", "slab": {"atoms": 96, "thickness_A": 18.5, "surface_cell": {"a": 5.19, "b": 13.25, "gamma": 90.0}}}, "values": {"surface_energy_J_per_m2": 0.53, "ionisation_energy_eV": 9.07, "electron_affinity_eV": 6.84, "ionisation_energy_hse06_eV": 9.83, "electron_affinity_hse06_eV": 6.72, "gap_at_face_eV": 2.22, "tensile_surface_stress_averaged_over_directions_N_per_m": -0.8, "outer_atoms_move_out_from_slab_middle_A": {"O": 0.56}}, "ground_state": {"method": "r²SCAN", "program": "dft", "energy_above_hull_meV_per_atom": 0, "magnetic_order": "none"}, "notes_on_the_results": {"notes": ["Relaxing moves O atoms by up to 1.4 Å, so the values are of a face that has rearranged, and may no longer end as it was cut."]}, "run_times": {"this_property": ["The learned potential PET-OMat, first guess at the structure, which DFT may not use (16 atoms): 14 s on 4 vCPUs (AMD EPYC).", "The learned potential PET-OMat, screening and relaxations of candidate slabs, 3 runs (at most 128 atoms): from 1.9 min (1 face) to 15 min (13 faces) on 16 vCPUs, summing to 23 min.", "r²SCAN relaxation in a fixed cell, 6 runs (cell with vacuum): from 55 s (32 atoms, 16 k-points, 8 steps) to 9.6 min (96 atoms, 8 k-points, 6 steps) on 16 vCPUs, summing to 23 min.", "r²SCAN single point, 5 runs (cell with vacuum): from 17 s (48 atoms, 16 k-points) to 1.7 min (96 atoms, 8 k-points) on 16 vCPUs, summing to 3.5 min.", "r²SCAN single point, 7 runs: from 5 s (16 atoms, 4×4×4 k-mesh) to 36 s (32 atoms, 12 k-points, cell with vacuum) on 4 vCPUs (AMD EPYC), summing to 1.8 min.", "r²SCAN single point with band energies, 3 runs (cell with vacuum): from 39 s (48 atoms, 16 k-points, bands at 38 k-points) to 3.6 min (96 atoms, 8 k-points, bands at 18 k-points) on 16 vCPUs (AMD EPYC), summing to 5.6 min.", "r²SCAN single point with band energies, 2 runs (16 atoms, bands at 1 k-point): 5 s (48 k-points) and 5 s (32 k-points) on 4 vCPUs (AMD EPYC).", "HSE06 single point with band energies (16 atoms, 48 k-points, bands at 2 k-points): 74 s on 16 vCPUs (AMD EPYC).", "HSE06 single point, 3 runs (cell with vacuum): from 2.4 min (32 atoms, 6 k-points) to 14 min (64 atoms, 3 k-points) on 16 vCPUs (AMD EPYC), summing to 21 min.", "Together these used 21 vCPU-hours.", "These runs were for 3 cuts of its faces together."]}}